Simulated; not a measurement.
{"material": "amorphous Al₇₂Si₁₈Ca₁₀ oxide", "nominal_atomic_percent": {"Al": 28.35, "Ca": 3.94, "O": 60.63, "Si": 7.09}, "how_its_cells_were_made": "The learned potential PET-MAD-S 1.6 cooled 6 melts of about 99 atoms (starting temperature 3100 to 3500 K) at 68 to 76 K/ps, with its pressure corrected to DFT's, to 45% of their starting temperature, and then to 300 K in a few ps. VASP, in r²SCAN+rVV10 without spin, then relaxed each glass's atoms and volume at 0 K. Springs kept the hot anions from pairing. So fast a quench leaves more disorder than a real glass has, and the composition may really crystallise or unmix.", "cell": "Number 4 of 6. One cell's values scatter about the glass's.", "atoms_in_the_cell": {"Al": 28, "Ca": 4, "O": 60, "Si": 7}, "structure": {"method": "A learned potential's quench, last relaxed in r²SCAN+rVV10 by our DFT code.", "cubic_cell_side_angstrom": 10.572, "positions_angstrom": {"Al": [[3.29, 5.12, 8.64], [10.47, 4.82, 2.56], [5.41, 7.14, 7.74], [8.92, 3.48, 4.95], [6.59, 4.97, 7.01], [1.1, 2.26, 3.42], [9.69, 3.06, 0.62], [7.06, 10.33, 8.41], [8.3, 6.19, 3.91], [9.89, 9.13, 7.44], [0.16, 7.79, 4.85], [4.1, 2.58, 2.76], [7.4, 9.97, 1.17], [4.93, 0.11, 10.2], [2.61, 0.78, 0.92], [9.1, 6.04, 6.75], [5.51, 5.77, 4.79], [5.26, 3.13, 9.09], [10.3, 0.24, 1.4], [0.49, 3.26, 6.64], [3.67, 3.85, 5.6], [3.35, 0.87, 5.14], [0.4, 10.36, 4.34], [2.77, 5.11, 3.35], [8.17, 7.47, 8.82], [5.47, 7.93, 0.15], [3.13, 1.69, 8.14], [0.7, 1.01, 9.13]], "Ca": [[6.13, 1.79, 5.85], [4.8, 9.7, 2.95], [7.11, 4.89, 1.51], [2.29, 8.62, 8.94]], "O": [[0.71, 8.78, 3.46], [8.23, 9.12, 8.04], [7.82, 5.92, 7.99], [0.3, 3.22, 2.05], [3.77, 4.43, 2.03], [0.15, 3.03, 4.87], [10.4, 0.84, 3.06], [8.21, 2.75, 1.57], [2.11, 6.34, 8.15], [9.23, 2.92, 6.84], [1.2, 2.13, 7.81], [8.02, 4.84, 5.79], [9.07, 9.72, 1.11], [3.56, 3.4, 8.61], [4.9, 1.4, 8.98], [6.97, 0.54, 2.45], [3.81, 5.67, 4.62], [4.04, 9.79, 5.26], [9.87, 7.39, 7.75], [9.01, 3.26, 9.52], [8.67, 7.28, 10.45], [5.4, 3.94, 0.04], [5.33, 6.32, 0.85], [10.46, 1.46, 0.1], [6.75, 3.4, 8.0], [5.46, 4.13, 5.72], [6.1, 6.66, 6.19], [4.33, 0.64, 1.17], [4.05, 8.14, 7.41], [4.97, 5.48, 8.12], [0.37, 9.99, 8.53], [9.06, 7.01, 2.52], [3.74, 2.14, 6.35], [0.02, 5.05, 6.89], [9.23, 6.98, 5.18], [7.77, 2.28, 4.28], [2.25, 4.43, 6.51], [4.56, 1.34, 3.97], [1.43, 7.05, 5.72], [2.46, 1.9, 2.21], [2.37, 1.0, 9.77], [3.11, 10.51, 7.53], [1.2, 5.75, 3.19], [6.62, 6.01, 3.51], [7.92, 1.18, 7.99], [10.34, 9.41, 5.7], [1.7, 0.87, 4.67], [0.61, 7.58, 1.02], [3.07, 8.24, 2.27], [9.8, 5.2, 0.93], [9.04, 4.62, 3.54], [5.8, 10.19, 7.15], [6.33, 7.74, 9.13], [3.11, 5.49, 10.32], [6.24, 8.72, 1.49], [4.22, 9.06, 10.09], [6.7, 10.45, 10.13], [1.39, 10.02, 1.26], [2.83, 3.4, 4.06], [5.88, 3.03, 2.58]], "Si": [[4.29, 9.63, 6.85], [1.45, 5.87, 6.77], [7.22, 2.11, 2.72], [9.67, 6.89, 1.03], [8.31, 2.72, 8.19], [4.34, 5.07, 0.64], [1.55, 8.5, 2.01]]}}, "density": {"method": "The volume that VASP's r²SCAN+rVV10 gave after the learned potential's quench.", "known_error": "It was 4% from the measured density (root mean square) in 45 oxide glasses and dense films.", "g_per_cm3": 2.91}, "thermal_conductivity": {"method": "Calculated by the harmonic theory of Allen and Feldman, in r²SCAN+rVV10 without spin, by our plane-wave PAW DFT code. That relaxed the cell's atoms again at its volume, to 0.003 eV/Å, and found its force constants by perturbation theory, at 500 eV and Γ. They were interpolated to 4×4×4 wavevectors, with the long-ranged forces of the Born charges. A mode's diffusivity sums its couplings to the others by the heat flux, and we gave that sum's delta function a Gaussian's standard deviation of 1.5 meV, which is four spacings of the lower half of the modes. The modes have Bose–Einstein statistics, and the structure is frozen at every temperature. Anharmonicity, the long free paths of sound waves, any electrons' heat and a film's interfaces are left out.", "known_error": "It usually reads low, and it failed its check on films. For about 55 bulk oxide glasses at room temperature, it gave a median 0.8 of the measured value, and 0.65 to 1.1 for eight in ten. About a quarter of those were measured as diffusivities, which we multiplied by our own heat capacities. For 19 oxide and nitride films the median was 0.8 too, but that range was 0.5 to 1.6, and it predicted the changes between one laboratory's films no better than assuming none. In–Zn and In–Ga–Zn oxides read 0.45 to 0.75, and no oxide of Hf or Zr could be checked. Other temperatures are nearly unchecked, and the cold values can be much lower still, as Si₃N₄'s was at 100 K.", "at_300_k_w_per_m_k": 1.19, "along_x_y_and_z_at_300_k_w_per_m_k": [1.22, 1.15, 1.2], "by_temperature_w_per_m_k": {"100 K": 0.498, "150 K": 0.755, "200 K": 0.945, "250 K": 1.08, "300 K": 1.19, "400 K": 1.32, "500 K": 1.39, "600 K": 1.44}}, "dielectric_response": {"method": "Perturbation theory in r²SCAN+rVV10 by our DFT code, on a shifted 2×2×2 mesh, with the ions' part from the harmonic modes at Γ. One soft mode can dominate that part in a cell.", "known_error": "These weren't themselves checked against measurements. In 356 oxide cells both constants were a median 2% above those of a method in VASP, whose static constant erred by about 25% against measured oxides. That one was 1.6 to 1.8 times too high for five of nine films with much La or Zr, and only 0.4 to 0.6 of the four highest measured constants, those of Nb₂O₅, SrTa₂O₆, LaLuO₃ and a bismuth borate.", "electronic_dielectric_constant": 2.66, "static_dielectric_constant": 8.77, "mean_born_charges_e": {"Al": 2.71, "Ca": 2.39, "O": -1.78, "Si": 3.09}}, "run_times": ["r²SCAN+rVV10 relaxation, perturbation theory with a field and Allen–Feldman sums in our DFT code (99 atoms): 358 s on 16 vCPUs (AMD EPYC)."]}